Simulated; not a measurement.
{"formula": "Co3GeSe5", "space_group": "P2/m", "property": "electric field gradients and quadrupole couplings", "method": {"name": "r²SCAN", "program": "dft", "known_error": "In our tests on 74 crystals, none a known magnet or with a U, 83 quadrupole couplings lay typically 10% from the measured ones, but small ones can be far off, and in four salts with nearly degenerate d orbitals Fe's Mössbauer splittings were mostly 1.6 to 3 times too large."}, "notes": ["The gradients are for atoms at rest. Vzz is the tensor's principal value of largest size. A coupling is the size of eQVzz/h, for the isotope's tabulated quadrupole moment Q (Stone, IAEA, INDC(NDS)-0833, 2021). A site's number counts its element's sites in the structure's order.", "The gradients are those of the magnetic state, whose order, uneven filling of the orbitals or slight distortion can give a site a gradient or an asymmetry that the structure's symmetry forbids. Where it makes a site's atoms differ, the largest is given. An NQR line leaves out the hyperfine field of that order, which would split it.", "The remaining notes are on the crystal's structure and ground state.", "Without a U, r²SCAN can turn an insulating sulfide or selenide with moments into a metal, as r²SCAN did GaV₄S₈ in our tests, though most such metals had no gap in HSE06 either.", "r²SCAN can give a metal moments that are too large, or that the real one lacks, and can choose the wrong order."], "caution": "Some of these results are doubtful; see the notes after them.", "structure": {"cell": {"a": 5.769, "b": 3.595, "c": 14.479, "beta": 90.6}, "sites": [["Co", "1a", 0, 0, 0], ["Co", "1h", 0.5, 0.5, 0.5], ["Co", "2m", 0.0086, 0, 0.664], ["Co", "2n", 0.4968, 0.5, 0.1655], ["Ge", "2m", 0.361, 0, 0.2613], ["Se", "2m", 0.3743, 0, 0.9303], ["Se", "2m", 0.382, 0, 0.5976], ["Se", "2n", 0.1299, 0.5, 0.1003], ["Se", "2n", 0.1289, 0.5, 0.4275], ["Se", "2n", 0.1408, 0.5, 0.7614]], "relaxed_in": "r²SCAN", "starting_structure": "a calculated one from the Alexandria database"}, "values": {"sites": {"Co1": {"Vzz_1e21_V_per_m2": 2.77, "asymmetry": 0.65, "Vzz_axis": "at 21° to its shortest bond (to Se)", "isotope": "59Co", "quadrupole_coupling_size_MHz": 28.1, "highest_NQR_line_MHz": 5.76}, "Co2": {"Vzz_1e21_V_per_m2": 1.28, "asymmetry": 0.54, "Vzz_axis": "at 62° to its shortest bond (to Se)", "isotope": "59Co", "quadrupole_coupling_size_MHz": 13.0, "highest_NQR_line_MHz": 2.71}, "Co3": {"Vzz_1e21_V_per_m2": -1.33, "asymmetry": 0.44, "Vzz_axis": "along its bonds to Ge and Se", "isotope": "59Co", "quadrupole_coupling_size_MHz": 13.5, "highest_NQR_line_MHz": 2.83}, "Co4": {"Vzz_1e21_V_per_m2": 4.35, "asymmetry": 0.89, "Vzz_axis": "towards a neighbouring Se", "isotope": "59Co", "quadrupole_coupling_size_MHz": 44.2, "highest_NQR_line_MHz": 8.67}, "Ge": {"Vzz_1e21_V_per_m2": 14.1, "asymmetry": 0.33, "isotope": "73Ge", "quadrupole_coupling_size_MHz": 66.7, "highest_NQR_line_MHz": 11.0}, "Se1": {"Vzz_1e21_V_per_m2": 32.3, "asymmetry": 0.48}, "Se2": {"Vzz_1e21_V_per_m2": 5.48, "asymmetry": 0.19}, "Se3": {"Vzz_1e21_V_per_m2": 28.1, "asymmetry": 0.37}, "Se4": {"Vzz_1e21_V_per_m2": 26.9, "asymmetry": 0.33}, "Se5": {"Vzz_1e21_V_per_m2": 27.2, "asymmetry": 0.21}}}, "ground_state": {"method": "r²SCAN", "program": "dft", "energy_above_hull_meV_per_atom": 26, "magnetic_order": "ferromagnetic"}, "notes_on_the_results": {"notes": ["By Löwdin's projections, Co1's d orbitals hold 7.85 electrons, and dxy + dx²−y² − (dxz + dyz)/2 − dz² is +0.08, with z along the axis of Vzz; Co3's d orbitals hold 7.89 electrons, and dxy + dx²−y² − (dxz + dyz)/2 − dz² is −0.05, with z along the axis of Vzz; Co4's d orbitals hold 7.94 electrons, and dxy + dx²−y² − (dxz + dyz)/2 − dz² is +0.18, with z along the axis of Vzz. These counts move charge from anions to cations, so they compare only between sites with like neighbours, and to about 0.03 electron. A positive imbalance makes Vzz more positive, but uneven p orbitals, which aren't counted, often outweigh it.", "At Ge, Se1, Se2, Se3, Se4 and Se5, a coarser mesh of k-points may change the gradient by up to a quarter, or by 0.04 × 10²¹ V/m² where it is small.", "Where the asymmetry is near 1, Vzz's sign and axis say little."]}, "run_times": {"this_property": ["r²SCAN single point with electric field gradients, 2 runs (18 atoms, spin-polarised): 90 s (308 k-points) and 2.9 min (624 k-points) on 16 vCPUs (AMD EPYC).", "r²SCAN single point (18 atoms, 308 k-points, spin-polarised): 6.0 min on 16 vCPUs (Intel Xeon).", "Together these used 2.8 vCPU-hours."]}}